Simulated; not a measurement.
{"formula": "SrPd3As2", "space_group": "C2/m", "property": "optical response and colour of a metal", "method": {"name": "r²SCAN", "program": "dft", "known_error": "In our tests on 21 metals, its reflectance near 633 nm missed the measured one by 4 percentage points in the median, but by 19 to 28 in copper, TiN and AuAl₂, and in an earlier test by 38 in VN."}, "notes": ["The spectrum is that of independent particles, without local fields or spin–orbit coupling. The free electrons' damping isn't calculated, but taken as 0.1 eV. The transitions between bands are smeared by 0.1 eV, and their lifetimes, which would smooth peaks and dips, are left out.", "A reflectance is a flat surface's at normal incidence, and the colour is that of its mirror reflection in daylight. They and ε are means over polarisations. The film is free-standing and has that mean ε, and the sunlight is AM1.5G. The sphere is far smaller than the wavelength, and a value for a range is a mean over photon energy.", "The lowest plasmon is taken as the first energy at which ε₁ rises through zero with an ε₂ under 2, or under 5 if that zero is sharp. The strongest peak of energy loss can lie far higher. Over 8 eV ε₁ often grazes zero, so the plasmon can be many eV wide, and another zero could have counted. Its energy hasn't been tested against measurement."], "caution": "The crystal's structure or ground state is in some doubt; see the notes after the results.", "structure": {"cell": {"a": 15.774, "b": 4.171, "c": 7.666, "beta": 114.57}, "sites": [["Sr", "4i", 0.1529, 0, 0.0693], ["Pd", "4i", 0.0483, 0, 0.3713], ["Pd", "4i", 0.3147, 0, 0.5682], ["Pd", "4i", 0.4052, 0, 0.322], ["As", "4i", 0.188, 0, 0.6836], ["As", "4i", 0.4807, 0, 0.8224]], "relaxed_in": "r²SCAN", "starting_structure": "a calculated one from the Alexandria database"}, "values": {"unscreened_plasma_energy_of_free_electrons_eV": 3.09, "least_unscreened_plasma_energy_over_polarisations_eV": 2.55, "polarisation_of_plasmon_and_onset": "in the direction in which the crystal conducts best", "lowest_plasmon_eV": 13.89, "interband_onset_eV": null, "reflectance_percent": {"450 nm": 39, "550 nm": 43, "633 nm": 49, "650 nm": 51}, "permittivity_at_633_nm": {"ε1": -2.5, "ε2": 9.1}, "interband_ε2": {"0.5 eV": 75, "0.75 eV": 50, "1 eV": 37, "1.25 eV": 26, "1.5 eV": 15, "2 eV": 9.0, "3 eV": 8.2, "5 eV": 6.0}, "plasmonic_quality_−ε1/ε2_at_633_nm": 0.28, "colour_CIELAB": {"L*": 72, "a*": 2, "b*": 5, "C*": 5}, "sunlight_absorbed_by_an_opaque_piece_percent": 43, "daylight_through_a_10_nm_film_percent": 42, "width_of_hyperbolic_range_eV": 0.0, "absorption_of_a_small_sphere_in_water_um2_per_um3": {"400 to 700 nm": 25, "700 to 1350 nm": 6.9}, "mean_interband_ε2_from_800_to_2500_nm": 38}, "ground_state": {"method": "r²SCAN", "program": "dft", "energy_above_hull_meV_per_atom": 46, "magnetic_order": "none"}, "notes_on_the_results": {"notes": ["The free electrons' plasma energy is 3.09 eV (3.7 along b, 2.9 perpendicular to the ab plane and 2.6 along a). The plasmon is given for light polarised in the direction in which the crystal conducts best. That polarisation's ε₁ first rises through zero at 2.76 eV, but with an ε₂ of 8.3 that is too damped to count as a plasmon. The lowest zero that is sharp, or has little loss, is the plasmon at 13.89 eV.", "For light polarised in the direction in which the crystal conducts best, the ε₂ of the transitions between bands is already over 1 at 0.3 eV, the lowest energy that is looked at, so no onset is given. A clear window, in which it stays under 1 just above the plasmon, is looked for only where the plasmon lies under 5 eV.", "At 633 nm, by axis, ε is −5.6 + 9.2i at 26° from a, −3.9 + 8.8i along b and 1.9 + 9.2i at 51° from c. Depending on the polarisation, the reflectance runs from 38 to 56%, a contrast of 19 points by the unrounded values.", "The absorption of a small sphere of it in water has no strong, clear peak between 0.5 and 5 eV, but rises to 54 μm² per μm³ by 5 eV. The sphere's plasmon needs ε₁ near −3.5 and a small ε₂.", "From 1.85 eV to 3.92 eV, ε₁ is negative for one polarisation and positive for another, and that is the widest of several such stretches. But to count as hyperbolic it has to be larger in size than ε₂ in both, and no such range is 0.05 eV wide. Within that stretch it comes nearest at 2.24 eV, where ε is −2.8 + 9.4i at 23° from c and 2.9 + 9.8i at 48° from a.", "The remaining notes are on the crystal's structure and ground state.", "The crystal lies 46 meV per atom above another structure of this formula, one from Alexandria in space group C2/m too but with its atoms arranged differently."]}, "run_times": {"this_property": ["r²SCAN single point with independent-particle optics (12 atoms, 288 k-points, 144-point k-mesh for the optics, 203 bands, k·p interpolation between the k-points): 2.4 min on 16 vCPUs (Intel Xeon)."]}}